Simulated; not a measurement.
{"film": "amorphous In–Ga–Zn oxide (In:Ga:Zn = 1:3:6)", "defect": "an oxygen vacancy", "method": "Plane-wave PAW DFT in VASP 6.6.1, with the potentials In_d, Ga_d_GW, Zn, O and H, at 450 eV, in a periodic amorphous cell of about 72 metal atoms, made self-consistent at the one k-point (¼, ¼, ¼). Each run begins with a rough one in PBEsol, which in a charged cell gives a BRMIX warning, as it starts from neutral atoms. Every run is a single point at a structure that r²SCAN relaxed in our DFT code, in a cell that a learned potential had quenched. A defect's structure is a minimum from a search about one site. It needn't be the lowest there, nor its charge the stable one. The cell has one defect for about 100 O, and a uniform background cancels any charge. Its O are matched to the perfect film's by the least movement, which also names any vacant site, and a distance from the defect is from the nearest of that site and its H. r²SCAN and LAK are meta-GGAs, and HSE06 is a screened hybrid. A quadrupole coupling, as NMR sees it, is C_Q = eQV_zz/h, where V_zz is the largest principal value in size of the electric field gradient at the nucleus, with the atoms at rest and no spin. η is that tensor's asymmetry, from 0 to 1, and near 1 the sign of C_Q means little. Q is 2.85783 for ²H, −25.58 for ¹⁷O, 772 for ¹¹⁵In, 107 for ⁷¹Ga and 122 for ⁶⁷Zn, in mb (Pyykkö, Mol. Phys. 116, 1328, 2018), the last good to 8%. The cores are frozen, so their polarisation is left out. The atoms described are any H, any hydroxyl's O, the nearest metal to any H on metal and, where electrons are trapped, the nearby metal or pair of metals whose spheres gain most s electrons in r²SCAN. Beside an H, those must also match the metals that hold the electrons in our DFT code. If that leaves no O or no metal, the most changed one is added, which is that within 4 Å whose 1s level the defect moves most, up or down. In, Ga and Zn count as bonded to O within 2.65, 2.35 and 2.5 Å, and to H within 2.45, 2.2 and 2.25, and H to O within 1.3.", "film's_making": "The film is modelled by 8 cubic, periodic and stoichiometric cells of 154 atoms, with no surface and no hydrogen of their own. A learned potential cooled each from a melt, at 10 K/ps from 1,900 to 700 K, at no pressure. r²SCAN relaxed the cells to zero pressure, though a cube keeps a shear stress of about 1 GPa, and aged them: it put a vacancy (neutral, and +2) or a proton at each O, or a hydride beside each metal atom, relaxed, undid that and relaxed again, and kept any form that was over 0.04 eV lower with no O–O or metal–metal bond. A wider search can still find lower ones. A sputtered or ALD film isn't made so, and its structure may differ.", "known_errors": "Against PySCF's r²SCAN with all electrons in 11 small molecules, the gradients at In, Ga and Zn were on average 10 to 12% too small with the usual potentials, and 2 to 4% with semicore ones, which free the next s and p shells. With either they were about 4% too small at O, and 3% too large at H. In four cells of amorphous InGaZnO₄, semicore potentials raised In's by 10%, Ga's by 9% and Zn's by 4%. No value here is corrected for that. In five defects' cells with the usual potentials, a cutoff of 600 eV or four k-points moved an element's in r²SCAN by under 1% on average. No larger cell was tried, and no second code has repeated a film.", "lab_check": "Against seven measured couplings of Zn, Ga and O in crystalline oxides and hydroxides, r²SCAN's median miss was 20%, which misses our bar of 15%, LAK's 20% and HSE06's 18%. r²SCAN's were 20 to 26% too small at three Ga, 43% at the one Zn, and up to 17% too large at three O. With semicore potentials, which we tried afterwards, its median miss was 18%. We found none at In or H, or in a film.", "series": "Quadrupole couplings: oxygen vacancies in amorphous In–Ga–Zn oxide (In:Ga:Zn = 1:3:6)", "cell": {"name": "cell 3, site 120", "atoms_with_no_defect": "In7 Ga21 Zn42 O84", "side_Å": 12.53, "film's_density_g/cm³": 5.44}, "charge": "0", "metals_about_the_vacant_site_in_the_perfect_film": "GaZn3", "atoms_within_4_Å_of_the_defect_or_described_below,_by_their_numbers_in_this_cell,_xyz_in_Å": "the vacant site: 0.00 0.00 0.00; Zn 32: 0.03 -1.10 1.07; Ga 8: 1.37 0.72 -0.04; Zn 52: -1.16 1.64 -0.01; Zn 60: -1.25 -0.75 -1.83; O 118: 0.67 2.54 -0.09; O 111: -2.44 0.46 -0.97; O 99: 1.11 -2.62 0.48; O 115: 2.23 0.69 -1.72; O 129: -1.77 -1.78 1.54; O 88: 0.54 -0.40 2.90; O 124: 2.75 0.50 1.42; O 145: -1.43 -2.51 -1.27; O 70: -0.32 0.06 -3.22; O 91: -0.93 2.30 2.28; Zn 69: 0.78 -3.02 -1.32; Ga 24: -0.42 1.06 3.47; Ga 12: -2.22 -3.08 0.33; Ga 14: 2.37 -0.49 2.98; O 84: -3.33 0.62 1.84; In 5: 1.74 -0.43 -3.43; O 81: -2.00 3.41 0.30", "nuclei": [{"nucleus": "¹⁷O of atom 111", "is": "the most changed O within 4 Å", "neighbours_(and_how_many_O_each_metal_has)": "Zn at 1.91 Å (3 O), Ga at 1.93 Å (4 O), Zn at 1.99 Å (4 O), Zn at 2.17 Å (4 O)", "from_the_defect_Å": 2.67, "in_the_perfect_film": "Ga at 1.90 Å (4 O), Zn at 1.92 Å (4 O), Zn at 2.03 Å (4 O), Zn at 2.09 Å (5 O)", "moved_from_there_Å": 0.13, "in_the_perfect_film_in_r²SCAN": {"C_Q_MHz": 3.14, "η": 0.38}, "C_Q_MHz": {"r²SCAN": 3.7, "LAK": 3.53, "HSE06": 3.79}, "η": {"r²SCAN": 0.39, "LAK": 0.41, "HSE06": 0.38}}, {"nucleus": "⁷¹Ga of atom 8", "is": "a metal with a share of the trapped electrons", "neighbours": "O at 1.89, 1.95 and 2.02 Å; nearest metal Zn at 2.52 Å", "from_the_defect_Å": 1.55, "in_the_perfect_film": "O at 1.84, 1.85, 1.87 and 1.91 Å; nearest metal Zn at 2.86 Å", "moved_from_there_Å": 0.32, "s_electrons_gained_in_r²SCAN": 0.12, "in_the_perfect_film_in_r²SCAN": {"C_Q_MHz": -4.9, "η": 0.25}, "C_Q_MHz": {"r²SCAN": -18.0, "LAK": -19.1, "HSE06": -19.2}, "η": {"r²SCAN": 0.4, "LAK": 0.36, "HSE06": 0.36}}, {"nucleus": "⁶⁷Zn of atom 32", "is": "a metal with a share of the trapped electrons", "neighbours": "O at 1.96, 1.98 and 2.03 Å; nearest metal Ga at 2.52 Å", "from_the_defect_Å": 1.53, "in_the_perfect_film": "O at 1.92, 1.94, 1.97 and 2.01 Å; nearest metal Ga at 3.00 Å", "moved_from_there_Å": 0.48, "s_electrons_gained_in_r²SCAN": 0.05, "in_the_perfect_film_in_r²SCAN": {"C_Q_MHz": -13.1, "η": 0.97}, "C_Q_MHz": {"r²SCAN": 14.4, "LAK": 14.6, "HSE06": 14.9}, "η": {"r²SCAN": 0.36, "LAK": 0.31, "HSE06": 0.3}}], "other_atoms_within_4_Å": {"columns": "the atom (and its neighbours), its distance from the defect in Å, C_Q in MHz in the perfect film in r²SCAN, the same here in r²SCAN, LAK and HSE06, and η here in r²SCAN", "rows": ["Zn 52 (4 O, was 5 O) 2.01 34.3 31.0 31.9 31.8 0.34", "Zn 60 (3 O, was 4 O) 2.34 22.0 54.1 54.8 54.4 0.28", "O 118 (InGaZn2) 2.63 -3.48 -2.94 -2.69 -3.04 0.60", "O 99 (Zn3) 2.89 2.93 2.83 2.67 2.96 0.49", "O 115 (InGaZn) 2.90 5.68 5.67 5.25 5.89 0.46", "O 129 (Ga2Zn) 2.94 5.61 5.75 5.40 5.94 0.55", "O 88 (Ga2Zn) 2.98 5.33 4.98 4.67 5.14 0.61", "O 124 (Ga3) 3.13 5.56 5.33 4.90 5.58 0.59", "O 145 (GaZn3) 3.15 3.28 -3.15 -2.97 -3.28 0.85", "O 70 (In2Zn) 3.24 5.98 5.98 5.45 6.27 0.34", "O 91 (InGaZn2) 3.37 -3.33 -3.20 -2.95 -3.40 0.71", "Zn 69 (4 O) 3.39 33.1 37.1 37.8 37.7 0.69", "Ga 24 (4 O) 3.65 -15.7 -15.1 -15.1 -15.7 0.41", "Ga 12 (4 O) 3.81 15.9 16.3 16.3 17.1 0.28", "Ga 14 (4 O) 3.84 12.1 10.0 9.9 10.2 0.03", "O 84 (Ga2Zn) 3.85 4.77 4.90 4.54 5.10 0.46", "In 5 (5 O) 3.87 -164 173 170 183 0.84", "O 81 (In2Zn2) 3.97 2.25 -2.48 -2.22 -2.75 0.71"]}, "run_times": ["r²SCAN ground state, with core levels and field gradients, in VASP, 2 runs (153 to 154 atoms): 355 to 665 s each on 16 vCPUs (AMD EPYC).", "LAK ground state, with core levels and field gradients, in VASP (153 atoms): 524 s on 16 vCPUs (Intel Xeon).", "HSE06 ground state, with core levels and field gradients, in VASP (153 atoms): 2,280 s on 16 vCPUs (Intel Xeon)."]}